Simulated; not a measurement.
{"formula": "CuAsO3", "space_group": "R-3", "property": "Seebeck coefficient against doping and temperature", "of": {"carriers": "electrons"}, "method": {"name": "Boltzmann equation at a constant relaxation time, on HSE06's bands with spin–orbit coupling, as our own script fitted them to its levels and r²SCAN's", "program": "The DFT code and BoltzTraP2 26.3.1", "known_error": "In our tests on five undoped semimetals at 300 K, it had the wrong sign in two, and missed the measured coefficients by 8 to 79 μV/K, while it gave another, Fe₂VAl, a false gap of about 1 eV. In later tests with the DFT code on ScAs and WSi₂, whose bands overlap by over 1 eV, it had the right signs, and missed their small coefficients by up to 7 μV/K. In our tests on 16 doped crystals with gaps under 1 eV in r²SCAN, it missed 66 measured coefficients by 20 μV/K in the median, and nine in ten by under 70."}, "notes": ["BoltzTraP2 interpolated the bands from 126 k-points that symmetry leaves distinct, and misses further points near the edges by about 3 meV.", "Each mass is that of one parabolic band with as many electrons and the same conductivity or Seebeck coefficient. Those are of the electrons alone, and count the undoped crystal's own among them.", "The values without an axis are for grains of all orientations side by side.", "While one sign of carrier conducts, the coefficient depends on how the relaxation time changes with energy, and not on its length. The second set of values has scattering in proportion to the density of states, which in doped crystals missed measurements by more, nearly always falling short, and sometimes had the wrong sign.", "The highest power factor is sought among the dopings of 10¹⁷ to 10²¹ per cm³ that give the coefficient the carriers' own sign, and leave the Fermi level within 0.5 eV of the gap.", "Doping only moves the Fermi level in the static crystal's bands, which is crude at 10²¹ per cm³. Phonon drag and polarons are left out, and whether the crystal can be so doped or so heated isn't calculated.", "The remaining notes are on the crystal's structure and ground state.", "r²SCAN binds monovalent Cu in oxides too weakly against divalent Cu and the metal, by about 0.1 eV for each Cu atom in our test against measurement. So it makes Cu₂O unstable against CuO and Cu, though the real one is stable.", "r²SCAN puts Cu's and Ag's filled d levels too high, so such a compound's gap is typically 0.8 to 1.5 eV too narrow, and can close."], "caution": "Some of these results are doubtful; see the notes after them.", "values": {"net_doping_per_cm3": [1e+18, 1e+19, 1e+20, 1e+21], "seebeck_coefficient_microvolt_per_K": {"300 K": [-322, -141, -36, null], "600 K": [-407, -217, -72, null], "900 K": [-356, -262, -104, null]}, "seebeck_coefficient_with_scattering_by_density_of_states_microvolt_per_K": {"300 K": [-277, -106, -16, null], "600 K": [-360, -172, -37, null], "900 K": [-319, -213, -60, null]}, "seebeck_coefficient_by_axis_microvolt_per_K": {"a": {"300 K": [-322, -140, -36, null], "600 K": [-406, -215, -72, null], "900 K": [-359, -261, -104, null]}, "c": {"300 K": [-323, -143, -36, null], "600 K": [-410, -220, -72, null], "900 K": [-348, -264, -104, null]}}, "conductivity_over_relaxation_time_1e18_per_ohm_m_s": {"300 K": [0.11, 1.1, 9.3, null], "600 K": [0.11, 1.0, 9.2, null], "900 K": [0.29, 1.0, 8.9, null]}, "conductivity_over_relaxation_time_by_axis_1e18_per_ohm_m_s": {"a": {"300 K": [0.12, 1.2, 10, null], "600 K": [0.12, 1.2, 10, null], "900 K": [0.33, 1.2, 9.8, null]}, "c": {"300 K": [0.081, 0.81, 7.5, null], "600 K": [0.082, 0.8, 7.3, null], "900 K": [0.23, 0.81, 7.1, null]}}, "undoped_seebeck_coefficient_microvolt_per_K": {"600 K": -563, "900 K": -366}, "undoped_seebeck_coefficient_with_scattering_by_density_of_states_microvolt_per_K": {"600 K": -555, "900 K": -336}, "undoped_seebeck_coefficient_by_axis_microvolt_per_K": {"a": {"600 K": -573, "900 K": -371}, "c": {"600 K": -534, "900 K": -353}}, "undoped_conductivity_over_relaxation_time_1e18_per_ohm_m_s": {"600 K": 0.011, "900 K": 0.24}, "undoped_conductivity_over_relaxation_time_by_axis_1e18_per_ohm_m_s": {"a": {"600 K": 0.012, "900 K": 0.27}, "c": {"600 K": 0.0087, "900 K": 0.19}}, "undoped_carriers_of_each_sign_per_cm3": {"600 K": 1e+17, "900 K": 2.4e+18}, "fermi_level_above_the_conduction_band_bottom_eV": {"300 K": [-0.03, 0.05, 0.28, null], "600 K": [-0.12, 0.02, 0.27, null], "900 K": [-0.14, -0.03, 0.26, null]}, "conductivity_mass_in_electron_masses": {"300 K": [0.26, 0.26, 0.3, null], "600 K": [0.27, 0.27, 0.31, null], "900 K": [0.28, 0.28, 0.32, null]}, "seebeck_mass_in_electron_masses": {"300 K": [0.26, 0.26, 0.26, null], "600 K": [0.26, 0.26, 0.27, null], "900 K": [0.26, 0.26, 0.27, null]}, "highest_power_factor_over_relaxation_time_1e10_W_per_m_K2_s": {"300 K": 2.1, "600 K": 5.6, "900 K": 10}, "doping_at_that_power_factor_per_cm3": {"300 K": 1e+19, "600 K": 3e+19, "900 K": 6e+19}, "seebeck_coefficient_at_that_power_factor_microvolt_per_K": {"300 K": -135, "600 K": -140, "900 K": -135}, "gap_of_these_bands_eV": 0.8}, "structure": {"cell": {"a": 4.955, "c": 14.847}, "sites": [["Cu", "6c", 0, 0, 0.1187], ["As", "6c", 0, 0, 0.3359], ["O", "18f", 0.0039, 0.3807, 0.93]], "relaxed_in": "r²SCAN", "starting_structure": "a calculated one from the Open Quantum Materials Database"}, "ground_state": {"method": "r²SCAN", "program": "dft", "energy_above_hull_meV_per_atom": 141, "magnetic_order": "none"}, "notes_on_the_results": {"notes": ["The bands are r²SCAN's, corrected by a fit to HSE06's own levels at 52 k-points. Near the edges the fit misses a point that is left out of it by about 13 meV, on average.", "The bands have a gap of 0.80 eV, against an overlap of 0.03 eV in r²SCAN with spin–orbit coupling. HSE06 was made self-consistent on a thin k-mesh, which can widen a narrow gap by about 0.05 eV.", "Within 0.3 eV of their bottom, the conduction bands have minima at Γ (one valley). Near the valence band's top the fit misses one of HSE06's own levels by 53 meV.", "If the real crystal has a gap, even HSE06 may leave it too narrow or closed, since the structure was relaxed without one, which can move the bonds that set it.", "The undoped crystal's own electrons and holes change the coefficient by 10 μV/K or more up to 10¹⁸ per cm³ at 900 K, and the second set's often at heavier doping and lower temperature too. Those values hang on the gap, and on giving electrons and holes the same relaxation time.", "The undoped values hang on the gap, and the coefficient above all on the assumption that electrons and holes have the same relaxation time. At 600 K the coefficient can be tens of μV/K off, since the sums count no state over 18 kT from the Fermi level. At 300 K the gap is too wide for the sums to give them.", "A null Seebeck coefficient at one doping is where the Fermi level would lie over 0.5 eV beyond the gap, which wasn't calculated.", "The remaining notes are on the crystal's structure and ground state.", "Learned potentials relaxed some other structures of this formula and put them higher, and DFT didn't calculate them, so one may still be lower."]}, "run_times": {"this_property": ["r²SCAN+SOC single point with band energies, 5 runs (10 atoms, 675 k-points): from 17 s (bands at 81 k-points) to 25 s (bands at 91 k-points) on 16 vCPUs (AMD EPYC), summing to 1.8 min.", "Gaussian-process model of a hybrid's correction to the bands, 4 runs: 1 to 2 s each on 4 vCPUs (Intel Xeon), summing to 7 s.", "HSE06+SOC single point with band energies, 3 runs (10 atoms, 50 k-points, light settings): from 64 s (bands at 12 k-points) to 67 s (bands at 18 k-points) on 16 vCPUs (AMD EPYC), summing to 3.3 min.", "BoltzTraP2, band interpolation and Boltzmann transport (10 atoms, 11 bands, 126 irreducible k-points): 9 s on 4 vCPUs (Intel Xeon).", "BoltzTraP2, band interpolation and search for valleys (10 atoms, 11 bands, 126 irreducible k-points): 4 s on 4 vCPUs (Intel Xeon).", "Together these used 82 vCPU-minutes."]}}